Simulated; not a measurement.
{"formula": "SrZn5", "space_group": "P6/mmm", "property": "surface energy and work function", "of": {"face": "(1 0 -1 1)", "terminations": ["Zn, with Zn at 0.52 Å and Zn at 1.05 Å beneath it as cut", "SrZn2, with Zn at 1.05 Å beneath it as cut"]}, "method": {"name": "r²SCAN on a slab", "program": "dft", "known_error": "In our r²SCAN tests, work functions were 0.2 eV too low on average and up to 0.7 (37 faces of 16 crystals), and five elements' mean surface energies within 21% of measurement; compounds' are untested."}, "notes": ["The surface stress is rough: in our test on one face of a metal, it went from 0.8 to 1.9 N/m with the mesh and the thickness.", "The cut breaks 25.9 Sr–Zn (3.16 to 3.45 Å) and 25.9 Zn–Zn (2.63 to 3.16 Å) bonds per nm², for the two new faces together.", "The slab's two sides differ, so its energy and stress are their means, and any pair of numbers is in the order of the terminations.", "The slab is bare and stoichiometric. A learned potential (PET-OMat) chose its cut and starting positions, from which r²SCAN relaxed it, with its middle held. A reconstruction may have been missed, and no other thickness was tried.", "The remaining notes are on the crystal's structure and ground state.", "A real form can lie above another if it is made at high pressure or temperature. DFT can also misrank two forms, as r²SCAN puts rutile above anatase, and hcp Co above bcc."], "structure": {"cell": {"a": 5.476, "c": 4.2}, "sites": [["Sr", "1a", 0, 0, 0], ["Zn", "2c", "1/3", "2/3", 0], ["Zn", "3g", 0.5, 0, 0.5]], "relaxed_in": "r²SCAN", "starting_structure": "a calculated one from the Materials Project", "slab": {"atoms": 30, "thickness_A": 15.7, "surface_cell": {"a": 5.48, "b": 6.9, "gamma": 66.6}}}, "values": {"mean_surface_energy_J_per_m2": 1.04, "work_function_eV": [4.21, 2.99], "mean_tensile_surface_stress_averaged_over_directions_N_per_m": 1.0, "outer_atoms_move_out_from_slab_middle_A": [{"Zn": -0.15}, {"Zn": -0.12, "Sr": 0.16}]}, "ground_state": {"method": "r²SCAN", "program": "dft", "energy_above_hull_meV_per_atom": 27, "magnetic_order": "none"}, "notes_on_the_results": {"notes": ["Another cut of this face gives 1.01 J/m², as the mean of its two sides.", "Another cut of this face gives 1.03 J/m².", "The remaining notes are on the crystal's structure and ground state.", "The crystal lies 27 meV per atom above another structure of this formula, a measured one (COD 2310336) in space group Pnma."]}, "run_times": {"this_property": ["The learned potential PET-OMat, first guess at the structure, which DFT may not use (6 atoms): 9 s on 4 vCPUs (AMD EPYC).", "The learned potential PET-OMat, screening and relaxations of candidate slabs, 3 runs (at most 112 atoms): from 36 s (1 face) to 3.0 min (12 faces) on 16 vCPUs, summing to 4.5 min.", "r²SCAN relaxation in a fixed cell, 6 runs (cell with vacuum): from 15 s (24 atoms, 49 k-points, 4 steps) to 3.4 min (60 atoms, 24 k-points, 8 steps) on 16 vCPUs (AMD EPYC), summing to 9.0 min.", "r²SCAN single point, 8 runs: from 18 s (24 atoms, 100 k-points, cell with vacuum) to 3.4 min (60 atoms, 48 k-points, cell with vacuum) on 16 vCPUs (AMD EPYC), summing to 10 min.", "r²SCAN single point, 3 runs (6 atoms): from 18 s (1,600 k-points) to 41 s (1,820 k-points) on 4 vCPUs (AMD EPYC), summing to 96 s.", "Together these used 6.5 vCPU-hours.", "These runs were for 6 cuts of its faces together."]}}